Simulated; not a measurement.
{"series": "A free film of polar orthorhombic (Pmn2₁) HfO2 with (010) faces, 6 layers of cations thick, at its crystal's own lattice, with both faces ended alike", "what_changes": "the ending", "about": "These values are gathered from the members' own records, and the series may have further members that aren't given here. A pair of members is compared in the methods that have both. The methods disagree on it if two put it in opposite orders, each by more than any stated margin, and it's otherwise too close to tell if one is within that margin. Signs are counted likewise. A percentage is null where the mean size is within the margin. Agreement between methods doesn't show that they're right.", "quantities": [{"quantity": "the crystal's ionisation energy through the film's faces, as their mean, in eV", "methods_and_checks": [{"for": ["bare"], "about": "Single points, in VASP unless another code is named, on r²SCAN+rVV10 structures that the learned potential PET-MAD searched, at 0 K with static nuclei. One-shot HSE06 is HSE06's energy and levels on r²SCAN+rVV10's orbitals, without self-consistency. The crystals' ionisation energies in HSE06, one-shot or self-consistent, against 9 from photoemission on oxides and GaN: 7% off on average (our mark is 10%), and 3 are too large in size; the changes between them are 71% off (mark 50%), and 24 of 27 go the right way. This missed our marks. A search with twice the effort, from another seed, found a lower form, by over 0.02 J/m², in 0 of 40 bare films that keep their phase. The largest gain was 0.00 J/m², or 0% of their mean surface energy. The records give the forms so found, but a film with no such start may have missed as much. One-shot gaps are wider than self-consistent ones by 10% in TiO2, 32% in CeO2, and within 5% of them in our other compounds that had both."}, {"for": ["1 × (H2O taken up) on each face", "2 × (H2O taken up) on each face"], "about": "Single points, in VASP unless another code is named, on r²SCAN+rVV10 structures that the learned potential PET-MAD searched, at 0 K with static nuclei. One-shot HSE06 is HSE06's energy and levels on r²SCAN+rVV10's orbitals, without self-consistency. The crystals' ionisation energies in HSE06, one-shot or self-consistent, against 9 from photoemission on oxides and GaN: 7% off on average (our mark is 10%), and 3 are too large in size; the changes between them are 71% off (mark 50%), and 24 of 27 go the right way. This missed our marks. A search with twice the effort, from another seed, found a lower form, by over 0.02 J/m², in 3 of 34 films with an ending or moved ions that keep their phase. The largest gain was 0.09 J/m², or 8% of their mean surface energy. The records give the forms so found, but a film with no such start may have missed as much. With hydrogen on the faces, the levels depend on which of several nearly tied arrangements is lowest. In 33 of our first 94 watered films with several forms, those within 0.1 eV of each other differed by over 0.5 eV in the vacuum's step, and by up to 1.9 eV, or 30% of an ionisation energy. One-shot gaps are wider than self-consistent ones by 10% in TiO2, 32% in CeO2, and within 5% of them in our other compounds that had both."}], "members": [{"member": "bare", "note": "The levels' k-mesh misses the film's lowest empty level, so its electron affinity and gap aren't given.", "r²SCAN+rVV10": 8.47, "one-shot HSE06": 9.23, "HSE06": 9.25}, {"member": "1 × (H2O taken up) on each face", "note": "The levels' k-mesh misses the film's lowest empty level, so its electron affinity and gap aren't given.", "r²SCAN+rVV10": 6.8, "one-shot HSE06": 7.56, "HSE06": 7.54}, {"member": "2 × (H2O taken up) on each face", "note": "It lies on another cut of the crystal than the one that breaks the fewest bonds, on which it ended higher or left its phase. Like films may lie on either cut, and a difference between them can be mainly due to that. The bare film that its change counts from lies on another cut of the crystal, so that change includes rearranging the film from one cut to the other. The levels' k-mesh misses the film's lowest empty level, so its electron affinity and gap aren't given.", "r²SCAN+rVV10": 5.99, "one-shot HSE06": 6.75, "HSE06": 6.76}], "agreement": {"margin": 0.05, "all methods": {"on_each_member's_sign": {"agree": 3, "disagree": 0}, "on_each_pair's_order": {"agree": 3, "disagree": 0}}, "one-shot HSE06 against r²SCAN+rVV10": {"on_each_member's_sign": {"agree": 3, "disagree": 0}, "on_each_pair's_order": {"agree": 3, "disagree": 0}, "mean_difference": 0.76, "mean_absolute_difference_as_percent_of_the_mean_size": 10.7, "mean_absolute_difference_in_changes_between_members_as_percent_of_their_mean_size": 0.0}, "HSE06 against r²SCAN+rVV10": {"on_each_member's_sign": {"agree": 3, "disagree": 0}, "on_each_pair's_order": {"agree": 3, "disagree": 0}, "mean_difference": 0.763, "mean_absolute_difference_as_percent_of_the_mean_size": 10.8, "mean_absolute_difference_in_changes_between_members_as_percent_of_their_mean_size": 1.6}}}, {"quantity": "the mean surface stress, in N/m", "methods_and_checks": [{"for": ["bare"], "about": "Single points, in VASP unless another code is named, on r²SCAN+rVV10 structures that the learned potential PET-MAD searched, at 0 K with static nuclei. One-shot HSE06 is HSE06's energy and levels on r²SCAN+rVV10's orbitals, without self-consistency. It hasn't been checked against measurements. A search with twice the effort, from another seed, found a lower form, by over 0.02 J/m², in 0 of 40 bare films that keep their phase. The largest gain was 0.00 J/m², or 0% of their mean surface energy. The records give the forms so found, but a film with no such start may have missed as much."}, {"for": ["1 × (H2O taken up) on each face", "2 × (H2O taken up) on each face"], "about": "Single points, in VASP unless another code is named, on r²SCAN+rVV10 structures that the learned potential PET-MAD searched, at 0 K with static nuclei. One-shot HSE06 is HSE06's energy and levels on r²SCAN+rVV10's orbitals, without self-consistency. It hasn't been checked against measurements. A search with twice the effort, from another seed, found a lower form, by over 0.02 J/m², in 3 of 34 films with an ending or moved ions that keep their phase. The largest gain was 0.09 J/m², or 8% of their mean surface energy. The records give the forms so found, but a film with no such start may have missed as much."}], "members": [{"member": "bare", "note": "The levels' k-mesh misses the film's lowest empty level, so its electron affinity and gap aren't given.", "r²SCAN+rVV10": 2.59}, {"member": "1 × (H2O taken up) on each face", "note": "The levels' k-mesh misses the film's lowest empty level, so its electron affinity and gap aren't given.", "r²SCAN+rVV10": 1.62}, {"member": "2 × (H2O taken up) on each face", "note": "It lies on another cut of the crystal than the one that breaks the fewest bonds, on which it ended higher or left its phase. Like films may lie on either cut, and a difference between them can be mainly due to that. The bare film that its change counts from lies on another cut of the crystal, so that change includes rearranging the film from one cut to the other. The levels' k-mesh misses the film's lowest empty level, so its electron affinity and gap aren't given.", "r²SCAN+rVV10": -3.28}]}, {"quantity": "the polar shift in the film's middle, as a percentage of the crystal's", "methods_and_checks": [{"for": ["bare"], "about": "Single points, in VASP unless another code is named, on r²SCAN+rVV10 structures that the learned potential PET-MAD searched, at 0 K with static nuclei. One-shot HSE06 is HSE06's energy and levels on r²SCAN+rVV10's orbitals, without self-consistency. It hasn't been checked against measurements. A search with twice the effort, from another seed, found a lower form, by over 0.02 J/m², in 0 of 40 bare films that keep their phase. The largest gain was 0.00 J/m², or 0% of their mean surface energy. The records give the forms so found, but a film with no such start may have missed as much."}, {"for": ["1 × (H2O taken up) on each face", "2 × (H2O taken up) on each face"], "about": "Single points, in VASP unless another code is named, on r²SCAN+rVV10 structures that the learned potential PET-MAD searched, at 0 K with static nuclei. One-shot HSE06 is HSE06's energy and levels on r²SCAN+rVV10's orbitals, without self-consistency. It hasn't been checked against measurements. A search with twice the effort, from another seed, found a lower form, by over 0.02 J/m², in 3 of 34 films with an ending or moved ions that keep their phase. The largest gain was 0.09 J/m², or 8% of their mean surface energy. The records give the forms so found, but a film with no such start may have missed as much. With hydrogen on the faces, the levels depend on which of several nearly tied arrangements is lowest. In 33 of our first 94 watered films with several forms, those within 0.1 eV of each other differed by over 0.5 eV in the vacuum's step, and by up to 1.9 eV, or 30% of an ionisation energy."}], "members": [{"member": "bare", "note": "The levels' k-mesh misses the film's lowest empty level, so its electron affinity and gap aren't given.", "r²SCAN+rVV10": 95.0}, {"member": "1 × (H2O taken up) on each face", "note": "The levels' k-mesh misses the film's lowest empty level, so its electron affinity and gap aren't given.", "r²SCAN+rVV10": 99.0}, {"member": "2 × (H2O taken up) on each face", "note": "It lies on another cut of the crystal than the one that breaks the fewest bonds, on which it ended higher or left its phase. Like films may lie on either cut, and a difference between them can be mainly due to that. The bare film that its change counts from lies on another cut of the crystal, so that change includes rearranging the film from one cut to the other. The levels' k-mesh misses the film's lowest empty level, so its electron affinity and gap aren't given.", "r²SCAN+rVV10": 101.0}]}, {"quantity": "the mean surface energy of its two faces, against free H2O at 0 K, in J/m²", "methods_and_checks": ["Single points, in VASP unless another code is named, on r²SCAN+rVV10 structures that the learned potential PET-MAD searched, at 0 K with static nuclei. One-shot HSE06 is HSE06's energy and levels on r²SCAN+rVV10's orbitals, without self-consistency. r²SCAN+rVV10's adsorption energies of water, with no vibrations, against 10 heats measured on oxides' powders: 39% off on average (our mark is 25%), and 10 are too large in size; the changes between them are 59% off (mark 50%), and 26 of 33 go the right way. This missed our marks. r²SCAN+rVV10's adsorption energies of water and ammonia, with no vibrations, against 6 from thermal desorption off single faces of TiO2 and MgO: 24% off on average (our mark is 25%), and 5 are too large in size; the changes between them are 40% off (mark 50%), and 6 of 6 go the right way. This met our marks. r²SCAN+rVV10's surface energies with water, against 7 measured on powders: 62% off on average (our mark is 25%), and 0 are too large in size; the changes between them are 92% off (mark 50%), and 13 of 17 go the right way. This missed our marks. A search with twice the effort, from another seed, found a lower form, by over 0.02 J/m², in 3 of 34 films with an ending or moved ions that keep their phase. The largest gain was 0.09 J/m², or 8% of their mean surface energy. The records give the forms so found, but a film with no such start may have missed as much."], "members": [{"member": "1 × (H2O taken up) on each face", "note": "The levels' k-mesh misses the film's lowest empty level, so its electron affinity and gap aren't given.", "r²SCAN+rVV10": 0.552, "r²SCAN": 0.406, "PBEsol": 0.353, "LDA": 0.316, "one-shot HSE06": 0.403, "HSE06": 0.4}, {"member": "2 × (H2O taken up) on each face", "note": "It lies on another cut of the crystal than the one that breaks the fewest bonds, on which it ended higher or left its phase. Like films may lie on either cut, and a difference between them can be mainly due to that. The bare film that its change counts from lies on another cut of the crystal, so that change includes rearranging the film from one cut to the other. The levels' k-mesh misses the film's lowest empty level, so its electron affinity and gap aren't given.", "r²SCAN+rVV10": -0.064, "r²SCAN": -0.116, "PBEsol": -0.15, "LDA": -0.474, "one-shot HSE06": -0.019, "HSE06": -0.023}], "agreement": {"margin": 0.02, "all methods": {"on_each_member's_sign": {"agree": 1, "disagree": 0, "too_close_to_tell": 1}, "on_each_pair's_order": {"agree": 1, "disagree": 0}}, "r²SCAN against r²SCAN+rVV10": {"on_each_member's_sign": {"agree": 2, "disagree": 0}, "on_each_pair's_order": {"agree": 1, "disagree": 0}, "mean_difference": -0.099, "mean_absolute_difference_as_percent_of_the_mean_size": 32.1, "mean_absolute_difference_in_changes_between_members_as_percent_of_their_mean_size": 15.3}, "PBEsol against r²SCAN+rVV10": {"on_each_member's_sign": {"agree": 2, "disagree": 0}, "on_each_pair's_order": {"agree": 1, "disagree": 0}, "mean_difference": -0.143, "mean_absolute_difference_as_percent_of_the_mean_size": 46.3, "mean_absolute_difference_in_changes_between_members_as_percent_of_their_mean_size": 18.3}, "LDA against r²SCAN+rVV10": {"on_each_member's_sign": {"agree": 2, "disagree": 0}, "on_each_pair's_order": {"agree": 1, "disagree": 0}, "mean_difference": -0.323, "mean_absolute_difference_as_percent_of_the_mean_size": 104.9, "mean_absolute_difference_in_changes_between_members_as_percent_of_their_mean_size": 28.2}, "one-shot HSE06 against r²SCAN+rVV10": {"on_each_member's_sign": {"agree": 1, "disagree": 0, "too_close_to_tell": 1}, "on_each_pair's_order": {"agree": 1, "disagree": 0}, "mean_difference": -0.052, "mean_absolute_difference_as_percent_of_the_mean_size": 31.5, "mean_absolute_difference_in_changes_between_members_as_percent_of_their_mean_size": 31.5}, "HSE06 against r²SCAN+rVV10": {"on_each_member's_sign": {"agree": 2, "disagree": 0}, "on_each_pair's_order": {"agree": 1, "disagree": 0}, "mean_difference": -0.0555, "mean_absolute_difference_as_percent_of_the_mean_size": 31.3, "mean_absolute_difference_in_changes_between_members_as_percent_of_their_mean_size": 31.3}}}, {"quantity": "the film's energy over the compound's usual crystal, against free H2O at 0 K, in meV per cation", "methods_and_checks": ["Single points, in VASP unless another code is named, on r²SCAN+rVV10 structures that the learned potential PET-MAD searched, at 0 K with static nuclei. One-shot HSE06 is HSE06's energy and levels on r²SCAN+rVV10's orbitals, without self-consistency. r²SCAN+rVV10's adsorption energies of water, with no vibrations, against 10 heats measured on oxides' powders: 39% off on average (our mark is 25%), and 10 are too large in size; the changes between them are 59% off (mark 50%), and 26 of 33 go the right way. This missed our marks. r²SCAN+rVV10's adsorption energies of water and ammonia, with no vibrations, against 6 from thermal desorption off single faces of TiO2 and MgO: 24% off on average (our mark is 25%), and 5 are too large in size; the changes between them are 40% off (mark 50%), and 6 of 6 go the right way. This met our marks. r²SCAN+rVV10's surface energies with water, against 7 measured on powders: 62% off on average (our mark is 25%), and 0 are too large in size; the changes between them are 92% off (mark 50%), and 13 of 17 go the right way. This missed our marks. A search with twice the effort, from another seed, found a lower form, by over 0.02 J/m², in 3 of 34 films with an ending or moved ions that keep their phase. The largest gain was 0.09 J/m², or 8% of their mean surface energy. The records give the forms so found, but a film with no such start may have missed as much."], "members": [{"member": "1 × (H2O taken up) on each face", "note": "The levels' k-mesh misses the film's lowest empty level, so its electron affinity and gap aren't given.", "r²SCAN+rVV10": 257.9, "r²SCAN": 233.9, "PBEsol": 210.0, "LDA": 185.7, "one-shot HSE06": 244.3, "HSE06": 243.0}, {"member": "2 × (H2O taken up) on each face", "note": "It lies on another cut of the crystal than the one that breaks the fewest bonds, on which it ended higher or left its phase. Like films may lie on either cut, and a difference between them can be mainly due to that. The bare film that its change counts from lies on another cut of the crystal, so that change includes rearranging the film from one cut to the other. The levels' k-mesh misses the film's lowest empty level, so its electron affinity and gap aren't given.", "r²SCAN+rVV10": 92.7, "r²SCAN": 94.0, "PBEsol": 74.8, "LDA": -26.2, "one-shot HSE06": 131.2, "HSE06": 129.3}], "agreement": {"margin": 3.0, "all methods": {"on_each_member's_sign": {"agree": 1, "disagree": 1}, "on_each_pair's_order": {"agree": 1, "disagree": 0}}, "r²SCAN against r²SCAN+rVV10": {"on_each_member's_sign": {"agree": 2, "disagree": 0}, "on_each_pair's_order": {"agree": 1, "disagree": 0}, "mean_difference": -11.3, "mean_absolute_difference_as_percent_of_the_mean_size": 7.2, "mean_absolute_difference_in_changes_between_members_as_percent_of_their_mean_size": 15.3}, "PBEsol against r²SCAN+rVV10": {"on_each_member's_sign": {"agree": 2, "disagree": 0}, "on_each_pair's_order": {"agree": 1, "disagree": 0}, "mean_difference": -32.9, "mean_absolute_difference_as_percent_of_the_mean_size": 18.8, "mean_absolute_difference_in_changes_between_members_as_percent_of_their_mean_size": 18.2}, "LDA against r²SCAN+rVV10": {"on_each_member's_sign": {"agree": 1, "disagree": 1}, "on_each_pair's_order": {"agree": 1, "disagree": 0}, "mean_difference": -95.5, "mean_absolute_difference_as_percent_of_the_mean_size": 54.5, "mean_absolute_difference_in_changes_between_members_as_percent_of_their_mean_size": 28.3}, "one-shot HSE06 against r²SCAN+rVV10": {"on_each_member's_sign": {"agree": 2, "disagree": 0}, "on_each_pair's_order": {"agree": 1, "disagree": 0}, "mean_difference": 12.5, "mean_absolute_difference_as_percent_of_the_mean_size": 14.9, "mean_absolute_difference_in_changes_between_members_as_percent_of_their_mean_size": 31.5}, "HSE06 against r²SCAN+rVV10": {"on_each_member's_sign": {"agree": 2, "disagree": 0}, "on_each_pair's_order": {"agree": 1, "disagree": 0}, "mean_difference": 10.9, "mean_absolute_difference_as_percent_of_the_mean_size": 14.7, "mean_absolute_difference_in_changes_between_members_as_percent_of_their_mean_size": 31.2}}}, {"quantity": "the energy of the change from the bare film, against free H2O at 0 K, in eV for each (H2O taken up)", "methods_and_checks": ["Single points, in VASP unless another code is named, on r²SCAN+rVV10 structures that the learned potential PET-MAD searched, at 0 K with static nuclei. One-shot HSE06 is HSE06's energy and levels on r²SCAN+rVV10's orbitals, without self-consistency. r²SCAN+rVV10's adsorption energies of water, with no vibrations, against 10 heats measured on oxides' powders: 39% off on average (our mark is 25%), and 10 are too large in size; the changes between them are 59% off (mark 50%), and 26 of 33 go the right way. This missed our marks. r²SCAN+rVV10's adsorption energies of water and ammonia, with no vibrations, against 6 from thermal desorption off single faces of TiO2 and MgO: 24% off on average (our mark is 25%), and 5 are too large in size; the changes between them are 40% off (mark 50%), and 6 of 6 go the right way. This met our marks. r²SCAN+rVV10's surface energies with water, against 7 measured on powders: 62% off on average (our mark is 25%), and 0 are too large in size; the changes between them are 92% off (mark 50%), and 13 of 17 go the right way. This missed our marks. A search with twice the effort, from another seed, found a lower form, by over 0.02 J/m², in 3 of 34 films with an ending or moved ions that keep their phase. The largest gain was 0.09 J/m², or 8% of their mean surface energy. The records give the forms so found, but a film with no such start may have missed as much."], "members": [{"member": "1 × (H2O taken up) on each face", "note": "The levels' k-mesh misses the film's lowest empty level, so its electron affinity and gap aren't given.", "r²SCAN+rVV10": -1.226, "r²SCAN": -1.022, "PBEsol": -1.04, "LDA": -1.554, "one-shot HSE06": -0.762, "HSE06": -0.765}, {"member": "2 × (H2O taken up) on each face", "note": "It lies on another cut of the crystal than the one that breaks the fewest bonds, on which it ended higher or left its phase. Like films may lie on either cut, and a difference between them can be mainly due to that. The bare film that its change counts from lies on another cut of the crystal, so that change includes rearranging the film from one cut to the other. The levels' k-mesh misses the film's lowest empty level, so its electron affinity and gap aren't given.", "r²SCAN+rVV10": -1.109, "r²SCAN": -0.931, "PBEsol": -0.926, "LDA": -1.413, "one-shot HSE06": -0.72, "HSE06": -0.723}], "agreement": {"margin": 0.03, "all methods": {"on_each_member's_sign": {"agree": 2, "disagree": 0}, "on_each_pair's_order": {"agree": 1, "disagree": 0}}, "r²SCAN against r²SCAN+rVV10": {"on_each_member's_sign": {"agree": 2, "disagree": 0}, "on_each_pair's_order": {"agree": 1, "disagree": 0}, "mean_difference": 0.191, "mean_absolute_difference_as_percent_of_the_mean_size": 16.4, "mean_absolute_difference_in_changes_between_members_as_percent_of_their_mean_size": 22.2}, "PBEsol against r²SCAN+rVV10": {"on_each_member's_sign": {"agree": 2, "disagree": 0}, "on_each_pair's_order": {"agree": 1, "disagree": 0}, "mean_difference": 0.184, "mean_absolute_difference_as_percent_of_the_mean_size": 15.8, "mean_absolute_difference_in_changes_between_members_as_percent_of_their_mean_size": 2.6}, "LDA against r²SCAN+rVV10": {"on_each_member's_sign": {"agree": 2, "disagree": 0}, "on_each_pair's_order": {"agree": 1, "disagree": 0}, "mean_difference": -0.316, "mean_absolute_difference_as_percent_of_the_mean_size": 27.1, "mean_absolute_difference_in_changes_between_members_as_percent_of_their_mean_size": 20.5}, "one-shot HSE06 against r²SCAN+rVV10": {"on_each_member's_sign": {"agree": 2, "disagree": 0}, "on_each_pair's_order": {"agree": 1, "disagree": 0}, "mean_difference": 0.426, "mean_absolute_difference_as_percent_of_the_mean_size": 36.5, "mean_absolute_difference_in_changes_between_members_as_percent_of_their_mean_size": 64.1}, "HSE06 against r²SCAN+rVV10": {"on_each_member's_sign": {"agree": 2, "disagree": 0}, "on_each_pair's_order": {"agree": 1, "disagree": 0}, "mean_difference": 0.423, "mean_absolute_difference_as_percent_of_the_mean_size": 36.3, "mean_absolute_difference_in_changes_between_members_as_percent_of_their_mean_size": 64.1}}}]}